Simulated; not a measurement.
{"formula": "AgMn2S4", "space_group": "Fd-3m", "property": "magnetocrystalline anisotropy and orbital moments", "method": {"name": "r²SCAN with spin–orbit coupling, by second variation with a local stand-in for r²SCAN's exchange–correlation kernel in the spins' response", "program": "dft", "known_error": "We haven't tested its orbital moments against measurements."}, "notes": ["Orbital moments are means over a site's atoms, within atomic spheres, in second variation, and positive where parallel to the atom's spin.", "The finest k-mesh has 125 points, with 149 empty bands and a smearing of 0.1 eV.", "The remaining notes are on the crystal's structure and ground state.", "Without a U, r²SCAN can turn an insulating sulfide or selenide with moments into a metal, as r²SCAN did GaV₄S₈ in our tests, though most such metals had no gap in HSE06 either.", "r²SCAN can give a metal moments that are too large, or that the real one lacks, and can choose the wrong order."], "values": {"anisotropy_constant_MJ_per_m3": null, "spin_magnetisation_T": 0.61, "orbital_moments_μB": {"spins along a": {"Ag": 0.011, "Mn": -0.003}}}, "structure": {"origin_choice": 2, "cell": {"a": 10.205}, "sites": [["Ag", "8a", 0.125, 0.125, 0.125], ["Mn", "16d", 0.5, 0.5, 0.5], ["S", "32e", 0.2636, 0.2636, 0.2636]], "relaxed_in": "r²SCAN", "starting_structure": "a calculated one from the Alexandria database"}, "ground_state": {"method": "r²SCAN", "program": "dft", "energy_above_hull_meV_per_atom": 0, "magnetic_order": "ferromagnetic"}, "notes_on_the_results": {"notes": ["Spin–orbit coupling is added to the collinear state by second variation. In r²SCAN the spin moments within atomic spheres are Ag −0.07, Mn 3.57, S −0.13 μB.", "The crystal and its order are cubic, so to second order in the coupling no direction is favoured. The fourth-order constant that is left isn't calculated. In a metal it is usually some hundredths of a MJ/m³, but can be much more where an atom has a large orbital moment."]}, "run_times": {"this_property": ["r²SCAN single point with force-theorem magnetic anisotropy (14 atoms, 5×5×5 k-mesh, spin-polarised): 70 s on 4 vCPUs (AMD EPYC)."]}}